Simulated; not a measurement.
{"formula": "Li4CaB10O16(OH)4", "space_group": "Pnc2", "property": "point defect", "of": {"defect": "Mg on Li's site", "site": ["Li", "4c", 0.3246, 0.5464, 0.1907]}, "method": {"name": "HSE06 supercell at one k-point, with the atoms held where r²SCAN left them after a search in PBEsol, and corrected for its size", "program": "VASP 6.6.1, with our DFT code for the band gap and the permittivities, and pydefect 0.10.1 for the correction"}, "notes": ["Charges from +1 to −1 were calculated, in a supercell of 156 atoms whose images lie 12.1 Å apart. There, at one mean-value k-point, away from Γ, VASP relaxed twelve defect structures with PBEsol, and then, with r²SCAN, the best at each charge that the defect held. A relaxation stops, often at its first step in the second functional, once it is predicted to gain under 4 meV more in the first or 8 meV in the second, and that gain is counted. One that runs out of steps may have up to 50 meV left. The size correction (after Kumagai and Oba) uses a static permittivity of 6.5 to 8.6 by axis. Of two sites it is on the one that is lowest at a charge of +1, by 0.05 eV in PBEsol. Its other charges were started only there, and on another site its levels may differ.", "This Mg has its usual valence at a charge of +1, so at −1 the last electrons may be trapped on the host's atoms beside it, or lie in its own 3s shell. Only the nearest neighbours are listed, so longer bonds may be left out.", "The remaining notes are on the crystal's structure and ground state.", "The gap in r²SCAN is typically 20 to 30% too narrow, by our tests."], "caution": "Some of these results are doubtful; see the notes after them.", "values": {"host_band_gap_eV": 6.85, "stable_charges": [1, -1], "transition_levels": [{"charges": "+1/-1", "above_valence_band_eV": 4.64, "below_conduction_band_eV": 2.22}]}, "structure": {"cell": {"a": 8.284, "b": 8.793, "c": 9.335}, "sites": [["Li", "4c", 0.1767, 0.057, 0], ["Li", "4c", 0.3246, 0.5464, 0.1907], ["Ca", "2a", 0, 0, 0.372], ["H", "4c", 0.3194, 0.1211, 0.3649], ["H", "4c", 0.3147, 0.6475, 0.7686], ["B", "2a", 0, 0, 0.7206], ["B", "2b", 0.5, 0, 0.9676], ["B", "4c", 0.0714, 0.7484, 0.608], ["B", "4c", 0.1821, 0.225, 0.752], ["B", "4c", 0.3165, 0.7231, 0.4516], ["B", "4c", 0.4304, 0.2399, 0.0945], ["O", "4c", 0.0665, 0.1811, 0.1611], ["O", "4c", 0.0976, 0.5976, 0.1191], ["O", "4c", 0.1016, 0.0932, 0.8077], ["O", "4c", 0.1779, 0.6606, 0.5354], ["O", "4c", 0.2193, 0.1753, 0.3747], ["O", "4c", 0.2441, 0.6685, 0.8481], ["O", "4c", 0.3257, 0.1752, 0.6744], ["O", "4c", 0.3944, 0.0925, 0.0641], ["O", "4c", 0.399, 0.5996, 0.3815], ["O", "4c", 0.4277, 0.6935, 0.051]], "relaxed_in": "r²SCAN", "starting_structure": "a calculated one from the Materials Project"}, "ground_state": {"method": "r²SCAN", "program": "our DFT code", "energy_above_hull_meV_per_atom": 2, "magnetic_order": "none"}, "notes_on_the_results": {"notes": ["VASP then ran HSE06 on four of the defect's structures and on the perfect cell, with the atoms held. Those are the states that were stable in r²SCAN or might become so, and the hybrid hasn't tested any other charge. The valence-band top is the perfect cell's highest level, moved by r²SCAN's step from its k-point to the true top, and the gap of 6.9 eV is HSE06's by our DFT code.", "As the Fermi level rises through the gap, the defect's charge goes from +1 to −1. (+1/−1) lies 4.64 eV above the valence-band top and 2.22 eV below the conduction-band bottom. It takes more than one electron at once (negative U), and there the charge 0 lies 1.44 eV higher.", "Counting from the valence-band top, the study from r²SCAN's energies, in the same gap, has (+1/−1) at 4.54 eV.", "At a charge of +1, it has 5 O at 1.94 to 2.30 Å, where Li had 5 O at 1.94 to 2.47 Å. At a charge of −1, it has 6 O at 1.92 to 2.33 Å, where Li had 5 O at 1.94 to 2.47 Å, and lies 0.5 Å off the site, and one H atom has moved 1.6 Å off its site.", "At a charge of −1 the extra electrons spread widely from each of the search's usual starting structures that settled in PBEsol, whose conduction band lies too low. So four distorted starting structures were relaxed again at a k-point where that band lies 0.27 eV higher. The lowest structure that kept those electrons localised was relaxed in r²SCAN at the usual k-point, and kept them there too.", "HSE06 often makes so wide a gap too narrow, by a few tenths of an eV or, in the widest, by over 2 eV, so levels may lie further from one edge or both than is given, and one just inside the true gap may be missed."], "on_the_method": {"known_error": "Twenty donors' levels were 0.13 eV from measured ones on average, but the eight deeper than 0.1 eV were 0.3 off and the worst 1.2."}}, "run_times": {"this_property": ["Our DFT code, r²SCAN single point (78 atoms, 3×3×3 k-mesh): 28 s on 16 vCPUs (Intel Xeon).", "Our DFT code, HSE06 single point (78 atoms, 8 k-points): 5.0 min on 16 vCPUs (Intel Xeon).", "Our DFT code, r²SCAN single point with band energies (78 atoms, 36 k-points, bands at 4 k-points): 17 s on 16 vCPUs (AMD EPYC).", "Our DFT code, r²SCAN DFPT Γ-point phonons, permittivity and Born charges with their ground state (78 atoms, 3×3×3 k-mesh, further k-points of its own for the field's response): 13 min on 16 vCPUs (Intel Xeon).", "pydefect, finite-size charge corrections, 21 runs: 2 to 6 s each on 4 vCPUs (AMD EPYC), summing to 56 s.", "Its runs, timed or not, include those on the perfect crystal, and the semilocal search for the defect's structures."]}}